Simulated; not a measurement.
{"formula": "Hf2ZrNiIr2Al3", "space_group": "Amm2", "property": "electric field gradients and quadrupole couplings", "method": {"name": "r²SCAN", "program": "our DFT code", "known_error": "These runs use's own PAW data, which differ from the ground state's."}, "notes": ["The gradients are for atoms at rest. Vzz is the tensor's principal value of largest size. A coupling is the size of eQVzz/h, for the isotope's tabulated quadrupole moment Q (Stone, IAEA, INDC(NDS)-0833, 2021). A site's number counts its element's sites in the structure's order.", "Spin–orbit coupling is left out, which can move the gradients at and beside Hf and Ir. In our tests it moved some heavy elements' by next to nothing, and Bi's in Bi₂Se₃ by over half."], "caution": "Some of these results are doubtful; see the notes after them.", "values": {"sites": {"Hf": {"Vzz_1e21_V_per_m2": 17.1, "asymmetry": 0.11, "isotope": "177Hf", "quadrupole_coupling_size_MHz": 1395, "highest_NQR_line_MHz": 299}, "Zr": {"Vzz_1e21_V_per_m2": 6.78, "asymmetry": 0.25, "isotope": "91Zr", "quadrupole_coupling_size_MHz": 28.8, "highest_NQR_line_MHz": 8.54}, "Ni": {"Vzz_1e21_V_per_m2": 2.84, "asymmetry": 0.19, "isotope": "61Ni", "quadrupole_coupling_size_MHz": 11.1, "highest_NQR_line_MHz": 5.59}, "Ir": {"Vzz_1e21_V_per_m2": 43.4, "asymmetry": 0.03, "Vzz_axis": "along a", "isotope": "191Ir", "quadrupole_coupling_size_MHz": 857, "highest_NQR_line_MHz": 429}, "Al1": {"Vzz_1e21_V_per_m2": 0.86, "asymmetry": 0.37, "isotope": "27Al", "quadrupole_coupling_size_MHz": 3.05, "highest_NQR_line_MHz": 0.893}, "Al2": {"Vzz_1e21_V_per_m2": 0.99, "asymmetry": 0.67, "isotope": "27Al", "quadrupole_coupling_size_MHz": 3.51, "highest_NQR_line_MHz": 0.98}}}, "structure": {"cell": {"a": 3.431, "b": 12.307, "c": 7.077}, "sites": [["Hf", "4d", 0, 0.2015, 0], ["Zr", "2a", 0, 0, 0.3947], ["Ni", "2a", 0, 0, 0.8001], ["Ir", "4e", 0.5, 0.1679, 0.298], ["Al", "2b", 0.5, 0, 0.0455], ["Al", "4e", 0.5, 0.1238, 0.6759]], "relaxed_in": "r²SCAN", "starting_structure": "a calculated one from the Open Quantum Materials Database"}, "ground_state": {"method": "r²SCAN", "program": "our DFT code", "energy_above_hull_meV_per_atom": 9, "magnetic_order": "none"}, "notes_on_the_results": {"notes": ["By Löwdin's projections in our DFT code, Ir's d orbitals hold 8.01 electrons, and dxy + dx²−y² − (dxz + dyz)/2 − dz² is +0.01, with z along the axis of Vzz. These counts move charge from anions to cations, so they compare only between sites with like neighbours, and to about 0.03 electron. A positive imbalance makes Vzz more positive, but uneven p orbitals, which aren't counted, often outweigh it.", "The gradient at Ir is less sure than the known error says.", "The gradient at Ni is less sure than the known error says. In our repeats of gradients over 0.3 × 10²¹ V/m² that passed our other checks, our DFT code's and VASP's sizes differed by over a quarter at 17 of 48 sites of Ni, against 4% of the sites of most other elements.", "At Hf, Zr, Ni, Al1 and Al2, a coarser mesh of k-points may change the gradient by up to a quarter, or by 0.04 × 10²¹ V/m² where it is small."]}, "run_times": {"this_property": ["Our DFT code, r²SCAN single point with electric field gradients (9 atoms, 2,688 k-points): 5.0 min on 4 vCPUs (Intel Xeon).", "Our DFT code, r²SCAN single point with electric field gradients on a coarser k-mesh as a check (9 atoms, 1,344 k-points): 66 s on 4 vCPUs (Intel Xeon).", "Our DFT code, r²SCAN single point (9 atoms, 600 k-points): 60 s on 4 vCPUs (AMD EPYC).", "Together these used 29 vCPU-minutes."]}}